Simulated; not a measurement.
{"formula": "Cs2UI2Cl4", "space_group": "I4/mmm", "property": "relaxed structure and formation energy", "method": {"name": "r²SCAN+U (U = 1 eV on uranium)", "program": "dft", "known_error": "On oxides and halides of Ce and uranium in our tests, it missed measured formation enthalpies by 0.04 eV per atom on average."}, "notes": ["A learned potential took the relaxation's first steps, and DFT finished it. No distortion of lower symmetry was looked for, except any that an order of spins or orbitals brings, so the crystal may be unstable against one.", "The values with spin–orbit coupling rest on a further run, with no atom moved and the spins started along c. All the others leave it out.", "The hull is built from a list of measured and predicted phases of these elements, in the same method. Most of those were relaxed by a learned potential and then loosely by DFT, which in a few left the potential's cell as it was.", "The energies of the metals with a U, and of O₂, F₂ and Cl₂, each have a shift that is fitted to measured formation enthalpies.", "The formation energy is relative to bcc Cs, uranium's fitted energy, solid I₂ and Cl₂'s fitted energy.", "Our list of phases has no other structure of this formula, so none was compared.", "The moments on uranium are the spins alone, without the orbital moment, which opposes the spin and is usually as large or larger. The real moments on uranium, and their order, may be quite different, or they may vanish.", "Uranium has no stable isotope, so this crystal is radioactive.", "The formation energy isn't corrected for spin–orbit coupling.", "In our tests on UO₂, CeO₂ and CeF₃, the gap in r²SCAN+U was about 1 to 3 eV too narrow (against the measured gaps in Chen and Kaltsoyannis, J. Phys. Chem. C 126, 11426, 2022; Lukens et al., Chemical Science, 2023; and Itoh et al., Journal of Luminescence, 2009).", "With spin–orbit coupling a gap in r²SCAN+U is usually too narrow, so it needn't be nearer the real one than the gap without.", "r²SCAN+U can choose the wrong magnetic order, or give one to a crystal that really has none."], "caution": "Some of these results are doubtful; see the notes after them.", "structure": {"cell": {"a": 7.993, "c": 11.275}, "sites": [["Cs", "4d", 0, 0.5, 0.25], ["U", "2a", 0, 0, 0], ["I", "4e", 0, 0, 0.2714], ["Cl", "8h", 0.2308, 0.2308, 0]], "relaxed_in": "r²SCAN+U (U = 1 eV on uranium)", "before_relaxation": {"source": "a calculated one from the Alexandria database", "space_group": "I4/mmm", "cell": {"a": 8.131, "c": 11.491}, "sites": [["Cs", "4d", 0, 0.5, 0.25], ["U", "2a", 0, 0, 0], ["I", "4e", 0, 0, 0.2659], ["Cl", "8h", 0.2267, 0.2267, 0]]}}, "values": {"formation_energy_eV_per_atom": -2.008, "energy_above_hull_meV_per_atom": 8, "band_gap_eV": 1.75, "gap_is_direct": true, "least_direct_gap_eV": 1.75, "density_g_per_cm3": 4.15, "volume_Å3_per_atom": 40.02, "magnetic_order": "ferromagnetic", "kind_of_order_is_decided_in_this_method": false, "net_moment_μB_per_formula_unit": 2.0, "band_gap_with_spin_orbit_eV": 1.61, "dimensions_of_bonding": 3, "is_polar": false, "nearest_neighbours_Å": {"U–Cl": 2.61, "U–I": 3.06, "Cs–Cl": 4.0}, "neighbours": {"Cs": "8 Cl at 4.00 Å and 4 I at 4.00 Å [CsCl₈I₄ cuboctahedron]", "U": "4 Cl at 2.61 Å and 2 I at 3.06 Å [UCl₄I₂ octahedron]", "I": "1 U at 3.06 Å and 4 Cs at 4.00 Å", "Cl": "1 U at 2.61 Å and 4 Cs at 4.00 Å"}, "lowest_mixture_of_other_formulas": [{"formula": "Cs2UCl6", "space_group": "P-3m1", "share_of_atoms": 0.667, "formation_energy_eV_per_atom": -2.285, "structure_is_from": "the Materials Project"}, {"formula": "Cs2UI6", "space_group": "Fm-3m", "share_of_atoms": 0.333, "formation_energy_eV_per_atom": -1.478, "structure_is_by_analogy": true}], "energy_above_that_mixture_meV_per_atom": 8}, "notes_on_the_results": {"notes": ["The magnetic order is undecided, since the lowest states are too close to rank with confidence. The spins lie 8.0 Å or more apart and hardly couple, so they would be paramagnetic at all but the lowest temperatures.", "Occupations of the f shells' natural orbitals, out of 1 for each spin, with U = 1 eV on uranium: U, majority 1.00 × 2, 0.14 × 2, 0.08, 0.06, 0.00 and minority 0.10 × 2, 0.09, 0.04, 0.03 × 2, 0.00. These 5f orbitals are found without spin–orbit coupling, which would mix them, so the real states are combinations of them.", "The electrons with a U may settle in several states, and this is the lowest that a search found in this cell.", "The band gap is direct, at Γ. Both edges of the gap belong to the majority spin. The conduction bands are as low at the zone-boundary point k = (0, 0, 1), to within 0.01 eV. Here k is in the reciprocal axes of the conventional cell."]}, "run_times": {"relaxation_and_ground_state": ["The learned potential PET-OMat, first guess at the structure, which DFT may not use (9 atoms): 7 s on 4 vCPUs (AMD EPYC).", "r²SCAN+U single point, 13 runs: from 8 s (9 atoms, 16 k-points, spin-polarised, light settings) to 73 s (9 atoms, 3×3×3 k-mesh, spin-polarised) on 4 vCPUs, summing to 6.9 min.", "r²SCAN+U search for the lowest filling of the orbitals, 2 runs (9 atoms, 2×2×2 k-mesh, spin-polarised, light settings): 18 s to 3.2 min each on 4 vCPUs (Intel Xeon).", "r²SCAN+U relaxation (9 atoms, 3×3×3 k-mesh, spin-polarised, 9 steps): 2.8 min on 4 vCPUs (Intel Xeon).", "r²SCAN+U relaxation, 3 runs (spin-polarised, 2 steps): from 18 s (9 atoms, 5×5×5 k-mesh) to 35 s (18 atoms, 64 k-points) on 16 vCPUs (AMD EPYC), summing to 80 s.", "r²SCAN+U single point with band energies (9 atoms, 128 k-points, bands at 29 k-points, spin-polarised): 16 s on 16 vCPUs (AMD EPYC).", "r²SCAN+U single point with band energies, 2 runs (9 atoms, spin-polarised): 16 s (16 k-points, bands at 11 k-points) and 35 s (128 k-points, bands at 9 k-points) on 4 vCPUs.", "r²SCAN+U+SOC single point with band energies, 2 runs (9 atoms, 16 k-points): 26 s (bands at 11 k-points) and 2.1 min (with a search for the band edges over many further k-points) on 16 vCPUs (AMD EPYC).", "Together these used 2.0 vCPU-hours."]}}